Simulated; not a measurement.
{"title": "The residual resistivity of WSi2 (C11b) with N between the sites, 5.8 for each 100 of all its sites", "composition, at.%": {"W": 31.5, "Si": 63.0, "N": 5.5}, "the perfect crystal": "WSi2 (C11b), I4/mmm (139)", "series": ["The residual resistivity of WSi2 (C11b) with N between the sites", "The residual resistivity of WSi2 (C11b) with defects, about 6 for each 100 of all the crystal's sites", "The residual resistivity of conductors with N between the sites, about 6 for each 100 of all the crystal's sites"], "method": "The Kubo–Greenwood formula, summed by our own script on the levels and velocities of plane-wave PAW DFT in VASP 6.6.1, in r²SCAN, PBEsol and LDA, all on structures that PBEsol relaxed at 520 eV on 2×2×2 k-points. Each method has one self-consistent run on each cell, on 8 other inequivalent k-points, at 400 eV, with a Gaussian smearing of 0.1 eV and the PBE PAW datasets N, Si and W. The runs have no spin, and no moments were tried. A periodic cell conducts perfectly by itself, so each one's conductivity, as a mean over directions, was summed with an added scattering rate η of 0.1 to 0.5 eV (a Lorentzian's half width), and fitted to 1/(ρ + aη) + cη. The result is the cells' mean ρ, and the extrapolation is our own. The atoms are at rest, so it leaves out phonons, as well as grain boundaries, surfaces, spin–orbit coupling and localisation beyond the cell.", "structures found by": "Three supercells of different shapes each had 63 W and 126 Si sites. In each, 11 N atoms were put at random, but at least 2.45 Å apart, on images of one place. That place is the lowest that the learned potential PET-MAD found for a lone one, by relaxing it from 8 holes and points between neighbours. Each cell was shaken and relaxed on PET-MAD, and PBEsol then relaxed its atoms and its cell. The disorder is frozen in, and wasn't annealed. We didn't calculate whether the crystal would hold so much, or would hold it in this form, so a real film may instead have other defects, clusters or a second phase.", "our tests": "We compared about 680 of our results with about 3 defects for each 100 sites, in PBEsol, with the dilute limit by another method and program, which they needn't match exactly. In hosts with ample carriers, about 530 defects with no spin gave a median of 0.99 times that limit, with four fifths between 0.78 and 1.22 times, and all between 0.3 and 2.5. Another 70 weak scatterers, whose limit is under 5 µΩ·cm, gave 0.8 to 2.3 times, and 34 that were run with spin 0.2 to 1.9. In semimetals and other hosts with few carriers, 46 gave 0.1 to 3.3 times. That leaves out the cases that we call unresolved and ten whose guests lay in another place, and no larger amount was compared. The functionals share these errors, so their spread is no bound on them.", "lab check": "This method narrowly passed its lab check on crystals. r²SCAN (or PBEsol, for three with moments) was off by a factor of 1.32 on average, where our limit for passing is 1.35, against the measured residual resistivities of 21 crystals with 2 to 26% of vacancies or solutes. It gave 0.6 to 1.3 times the measured value, but 3.5 times for one nitride whose perfect crystal is unstable. It put in the right order all ten pairs that differ only in amount, and whose measured values differ by over 20%. None had interstitials or exchanged atoms, and none was of NiAl, TiN, Ru, Mo, Rh or Ir.", "doubts": ["Some of these results are doubtful; see the notes after them."], "results": {"r²SCAN": {"the residual resistivity, in µΩ·cm": 391, "the same from each cell alone, µΩ·cm": [413, 356, 403], "the same from η of 0.2 to 0.6 eV, µΩ·cm": 439, "the same for the perfect crystal, which should give zero, µΩ·cm": 1.3, "states at the Fermi level, per eV and atom": 0.13, "the perfect crystal's states there": 0.069}, "PBEsol": {"the residual resistivity, in µΩ·cm": 379, "the same from each cell alone, µΩ·cm": [399, 346, 392], "the same from η of 0.2 to 0.6 eV, µΩ·cm": 426, "the same for the perfect crystal, which should give zero, µΩ·cm": 1.2, "states at the Fermi level, per eV and atom": 0.14, "the perfect crystal's states there": 0.073}, "LDA": {"the residual resistivity, in µΩ·cm": 375, "the same from each cell alone, µΩ·cm": [393, 345, 388], "the same from η of 0.2 to 0.6 eV, µΩ·cm": 422, "the same for the perfect crystal, which should give zero, µΩ·cm": 1.2, "states at the Fermi level, per eV and atom": 0.15, "the perfect crystal's states there": 0.074}}, "the methods' range, as % of their mean": 4, "the resistivity over the number of defects for each 100 of all the sites, µΩ·cm": {"r²SCAN": 67, "PBEsol": 65, "LDA": 64}, "each element's rough share of the states at the Fermi level within the atoms' spheres, in r²SCAN, %": {"W": 84, "Si": 13, "N": 3}, "the relaxed cells, in PBEsol": {"density, g/cm³": 9.67, "the perfect crystal's density, g/cm³": 9.95, "swelling over the perfect crystal with as many sites, % by volume (unsure by 0.5 points or more)": 4.0, "a guest's mean number of host atoms within 1.25 times its distance from the second nearest": {"Si": 2.3, "W": 1.9}, "the largest principal strain of any cell against the perfect crystal, at equal volumes, % (unsure by up to 2 points)": 1.3, "rms move of the atoms from their sites, Å": 0.13, "shortest and typical distance from an atom of the first element to the nearest of the second, Å": {"N–N": [2.42, 3.7], "N–W": [1.96, 2.05], "N–Si": [1.72, 1.77], "W–W": [2.94, 3.14], "W–Si": [2.36, 2.55], "Si–Si": [2.38, 2.58]}}, "the first cell": {"vectors, Å": [[-11.334, 4.861, 4.009], [6.492, 9.749, 8.028], [1.624, 7.988, -11.876]], "atoms, Å": [["N", -5.01, 10.02, -5.02], ["N", -3.19, 4.84, 0.79], ["N", -3.22, 10.93, -6.6], ["N", -3.23, 11.38, -3.3], ["N", -1.63, 12.91, 0.93], ["N", 1.62, 6.47, -4.76], ["N", -4.84, 9.72, 0.89], ["N", -3.23, 14.01, -6.74], ["N", -3.21, 8.89, -3.75], ["N", 4.95, 9.69, 7.17], ["N", -1.45, 9.99, -4.98], ["Si", 1.65, 7.98, -9.24], ["Si", 1.66, 8.05, -6.71], ["Si", -1.58, 11.01, -9.24], ["Si", -1.46, 11.33, -6.42], ["Si", -1.64, 4.81, -1.33], ["Si", -1.54, 4.86, 1.42], ["Si", -0.03, 6.33, -5.39], ["Si", 0.08, 6.4, -2.56], ["Si", 1.59, 11.22, -9.18], ["Si", 1.62, 11.29, -6.56], ["Si", 1.59, 4.79, -1.24], ["Si", 1.59, 4.84, 1.36], ["Si", -6.57, 12.96, -5.18], ["Si", -6.62, 13.04, -2.47], ["Si", -6.42, 6.39, 2.72], ["Si", -4.97, 14.54, -6.41], ["Si", -4.95, 8.07, -1.35], ["Si", -4.87, 8.03, 1.46], ["Si", -3.22, 9.49, -5.41], ["Si", -3.22, 9.89, -2.36], ["Si", -3.25, 13.08, -5.02], ["Si", -3.27, 13.06, -2.42], ["Si", -3.28, 6.52, 2.77], ["Si", -1.5, 14.56, -6.42], ["Si", -1.51, 8.1, -1.3], ["Si", -1.61, 8.1, 1.4], ["Si", 0.24, 9.53, -5.34], ["Si", 0.0, 9.76, -2.51], ["Si", 0.12, 12.97, -5.2], ["Si", 0.18, 13.03, -2.48], ["Si", -0.02, 6.51, 2.73], ["Si", 0.02, 6.52, 5.34], ["Si", 1.61, 8.11, -1.2], ["Si", 1.61, 8.08, 1.4], ["Si", 3.22, 9.7, -5.18], ["Si", 3.25, 9.71, -2.51], ["Si", 3.25, 12.91, -5.18], ["Si", 3.27, 12.91, -2.57], ["Si", 3.22, 6.49, 2.73], ["Si", 3.21, 6.5, 5.33], ["Si", -8.06, 11.26, -1.34], ["Si", -8.15, 11.3, 1.49], ["Si", -6.51, 16.17, -5.13], ["Si", -6.51, 16.17, -2.51], ["Si", -6.6, 9.68, 2.84], ["Si", -6.51, 9.73, 5.42], ["Si", -5.07, 11.32, -1.2], ["Si", -4.91, 11.37, 1.54], ["Si", -3.24, 16.19, -5.06], ["Si", -3.24, 16.13, -2.51], ["Si", -3.19, 9.7, 2.86], ["Si", -3.23, 9.74, 5.41], ["Si", -1.41, 11.43, -1.19], ["Si", -1.61, 11.25, 1.54], ["Si", 0.04, 16.15, -5.15], ["Si", 0.03, 16.13, -2.54], ["Si", 0.05, 9.72, 2.76], ["Si", 0.01, 9.72, 5.36], ["Si", 1.68, 11.31, -1.21], ["Si", 1.66, 11.31, 1.43], ["Si", 1.63, 8.11, 6.68], ["Si", 3.26, 16.1, -2.55], ["Si", 3.26, 9.7, 2.74], ["Si", 3.17, 9.7, 5.28], ["Si", 4.86, 11.29, -1.21], ["Si", 4.87, 11.3, 1.41], ["Si", 6.5, 16.0, -5.27], ["Si", 6.52, 16.13, -2.54], ["Si", -6.55, 12.92, 2.82], ["Si", -6.49, 12.94, 5.42], ["Si", -4.95, 14.56, -1.16], ["Si", -4.9, 14.54, 1.45], ["Si", -4.85, 17.76, -1.17], ["Si", -4.84, 17.75, 1.43], ["Si", -4.86, 11.35, 6.75], ["Si", -4.81, 11.35, 9.35], ["Si", -3.33, 12.92, 2.87], ["Si", -3.23, 12.94, 5.41], ["Si", -1.57, 14.51, -1.2], ["Si", -1.64, 14.59, 1.51], ["Si", -1.61, 17.72, -1.19], ["Si", -1.64, 17.66, 1.39], ["Si", -1.6, 11.34, 6.72], ["Si", -1.6, 11.33, 9.32], ["Si", 0.13, 12.95, 2.83], ["Si", 0.03, 12.95, 5.38], ["Si", 1.69, 14.55, -1.22], ["Si", 1.68, 14.55, 1.42], ["Si", 1.61, 17.69, -1.24], ["Si", 1.63, 17.62, 1.35], ["Si", 1.62, 11.32, 6.66], ["Si", 1.61, 11.29, 9.29], ["Si", 3.28, 12.93, 2.76], ["Si", 3.25, 12.94, 5.35], ["Si", 4.89, 14.5, -1.23], ["Si", 4.89, 14.49, 1.39], ["Si", 4.9, 17.69, -1.26], ["Si", -1.6, 7.9, -6.69], ["Si", 4.88, 11.36, 6.58], ["Si", 0.04, 9.54, -10.55], ["Si", 6.5, 12.91, 2.75], ["Si", 0.01, 3.16, -2.62], ["Si", -4.84, 14.55, 6.74], ["Si", -4.72, 14.56, 9.29], ["Si", -3.28, 16.13, 2.79], ["Si", -3.24, 16.13, 5.4], ["Si", -1.56, 20.94, -1.17], ["Si", -8.05, 11.19, -6.55], ["Si", -1.58, 14.56, 6.74], ["Si", -8.06, 4.82, 1.32], ["Si", 0.0, 16.09, 2.73], ["Si", -0.01, 16.14, 5.4], ["Si", -4.91, 11.1, -9.27], ["Si", -4.97, 11.35, -6.4], ["Si", -4.8, 4.83, -1.35], ["Si", -4.89, 4.77, 1.31], ["Si", -3.2, 6.38, -5.3], ["Si", -3.2, 6.47, -2.65], ["Si", -3.23, 19.35, 2.77], ["Si", -9.71, 9.51, -2.7], ["Si", -9.68, 6.45, 2.72], ["Si", -9.71, 6.52, 5.37], ["Si", -8.1, 8.02, -1.3], ["Si", -8.07, 8.0, 1.42], ["Si", -6.69, 9.49, -5.35], ["Si", -6.47, 9.65, -2.57], ["W", -9.45, 12.82, -7.76], ["W", -3.21, 2.98, -0.14], ["W", -1.57, 4.8, -3.99], ["W", 0.03, 6.33, -7.93], ["W", -0.03, 3.19, 0.03], ["W", -9.72, 9.48, 0.18], ["W", -6.4, 12.83, -7.84], ["W", -6.44, 6.44, 0.05], ["W", -5.03, 7.91, -3.99], ["W", -3.25, 9.4, -8.03], ["W", -4.84, 4.55, 3.69], ["W", -3.24, 6.72, -0.08], ["W", -1.38, 7.92, -3.96], ["W", 0.02, 9.59, -7.91], ["W", -1.64, 4.88, 4.02], ["W", -0.03, 6.44, 0.08], ["W", 1.62, 8.26, -3.74], ["W", 3.23, 9.71, -7.87], ["W", 1.59, 4.9, 4.02], ["W", 3.2, 6.46, 0.12], ["W", -8.14, 11.22, -3.9], ["W", -8.1, 8.06, 4.1], ["W", -6.72, 9.67, 0.0], ["W", -5.13, 11.63, -3.76], ["W", -4.88, 8.16, 4.07], ["W", -2.99, 9.79, -0.02], ["W", -1.35, 11.66, -3.78], ["W", -1.61, 8.11, 4.09], ["W", 0.04, 9.74, 0.16], ["W", 1.68, 11.29, -3.89], ["W", 1.61, 8.09, 4.03], ["W", 3.26, 9.7, 0.12], ["W", 4.85, 11.3, -3.87], ["W", -6.46, 12.96, 8.07], ["W", -6.58, 12.91, 0.18], ["W", -4.93, 14.6, -3.81], ["W", -4.87, 17.76, -3.81], ["W", -4.9, 11.29, 4.11], ["W", -3.5, 12.89, 0.05], ["W", -1.55, 14.59, -3.82], ["W", -1.6, 17.74, -3.83], ["W", -1.59, 11.35, 4.08], ["W", 0.24, 12.95, 0.04], ["W", 1.68, 14.54, -3.88], ["W", -0.02, 9.72, 7.99], ["W", 1.64, 11.32, 4.05], ["W", 3.3, 12.91, 0.1], ["W", 4.9, 14.51, -3.89], ["W", 4.72, 17.67, -3.81], ["W", 4.9, 11.3, 4.06], ["W", -4.85, 17.73, 4.08], ["W", -4.88, 14.54, 4.12], ["W", -3.25, 16.1, 0.13], ["W", -3.19, 12.94, 8.02], ["W", -1.62, 14.52, 4.06], ["W", -0.01, 16.08, 0.1], ["W", 0.02, 12.94, 8.0], ["W", 1.67, 14.57, 4.06], ["W", 3.27, 16.08, 0.07], ["W", -3.22, 19.36, 0.12], ["W", -3.18, 16.17, 8.04], ["W", -1.62, 17.7, 4.05], ["W", -0.01, 19.28, 0.1]]}, "notes_on_the_results": {"doubts": ["In r²SCAN, PBEsol and LDA the cells have so few levels near the Fermi level that the extrapolation is doubtful.", "Above about 300 µΩ·cm, localisation and the functionals' too small gaps matter, so the true value may be far higher.", "The perfect crystal has few or slow carriers, which so few k-points sample poorly, so with few or weak defects the value may be off severalfold."]}, "run_times": ["relaxations with the learned potential PET-MAD, and not DFT, 5 runs (55 to 200 atoms): 39 to 98 s each on 4 vCPUs (AMD EPYC).", "PBEsol relaxation, in VASP, 5 runs (189 to 200 atoms): 356 to 3,490 s each on 32 vCPUs (AMD EPYC, Intel Xeon).", "r²SCAN single point with optical matrix elements, in VASP, 6 runs (189 to 200 atoms): 620 to 2,453 s each on 32 vCPUs (AMD EPYC, Intel Xeon).", "PBEsol single point with optical matrix elements, in VASP, 6 runs (189 to 200 atoms): 425 to 1,567 s each on 32 vCPUs (AMD EPYC, Intel Xeon).", "LDA single point with optical matrix elements, in VASP, 6 runs (189 to 200 atoms): 498 to 1,225 s each on 32 vCPUs (AMD EPYC, Intel Xeon)."]}